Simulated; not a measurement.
{"property": "capture of carriers at a defect's level", "host": "wurtzite GaN", "formula": "GaN", "space_group": "P6_3mc", "defect": "Mn on a site of Ga next to an interstitial Li", "symbol": "Mn_Ga–Li_i", "level": "(+2/+1)", "series": ["Capture at the levels of Mn_Ga–Li_i in wurtzite GaN", "Capture at the (+2/+1) level of Mn_Ga in wurtzite GaN, alone and with a neighbouring defect", "Capture at the (+2/+1) level of Li_i in wurtzite GaN, alone and with a neighbouring defect"], "method": "Every value is calculated by DFT, and not measured, in our plane-wave PAW DFT code. Each is under its method's name: the screened hybrid HSE06; DD-r²SCAN, which is r²SCAN with a share of 1/ε∞ = 0.184 of unscreened exact exchange; the middle-range hybrid HISS; or plain r²SCAN, whose gap is too narrow. The cell has 156 sites, on r²SCAN's lattice, with one mean-value k-point and smooth cutoffs centred on 480 eV (HSE06 and HISS) and 510 eV (DD-r²SCAN and r²SCAN). Each charge's start came from a search of many sites, shapes and spins in r²SCAN and HSE06, on an earlier build. HSE06 relaxed those starts. To find two states that a downhill path joins, one charge's structure is then given the other charge and relaxed. Each method relaxed both states at those spins, and followed each along the line through the minima, with closed shells kept unpolarised. Lower electronic states were searched for at both minima's structures, and not at the other points. The points take a looser SCF tolerance than the default, which moved a test's energy by under 0.2 meV. Where the carrier leaves its orbital on the defect, the difference of the two curves is extended as a straight line. Levels have Kumagai and Oba's correction (Phys. Rev. B 89, 195205), and count from that method's own band edges. The ions beyond the cell are added, as a second vibration that a point charge displaces, to the relaxation energies, Huang–Rhys factors, light, barriers and cross-sections. Cross-sections follow Alkauskas, Yan and Van de Walle (Phys. Rev. B 90, 075202), on each method's anharmonic curves. All take HSE06's electron–phonon coupling with the bands within 26 meV of the edge, uncorrected for the cell's charge, and a point charge's Sommerfeld factor at HSE06's harmonic mean mass. That analysis is by our own code. There is no spin–orbit coupling, dispersion term, vibrational entropy or narrowing of the gap by vibrations.", "lab_check": {"result": "This kind missed most of the marks that were set before it was compared with measurements. Only its levels passed. The figures are HSE06's, mostly for Si, Ge and GaN, and no gate oxide or silicon nitride was checked.", "levels": "Passed in HSE06 and DD-r²SCAN, and missed in the other two. 55 of 57 were found, and missed by 0.13 eV on average (10% of the gap), and by up to 0.67. DD-r²SCAN's missed by 0.13, HISS's by 0.18 and r²SCAN's by 0.28. Differences within a host missed by 0.14 eV, which is 90% of their mean size, though those over 0.2 eV had the right sign in 93% of pairs. The only three in oxides (Ga₂O₃ and ZnO) were all about 0.4 eV too shallow (34 to 71% of their depth). HSE06's gaps of GaN and AlN are 8% too narrow, and the other hybrids' 5 to 16% too wide. Oxides' gaps may be further off.", "relaxation_energies": "Missed. 20 were too large by 0.17 eV on average (53% of the measured mean), as an offset and not a factor, and the other hybrids' were larger still. In GaN about 0.07 eV of that comes from how the measured ones are defined. Changes within a host were good to 28%, and those over 0.1 eV had the right sign in 96% of pairs. Ten phonon energies were 37% too low, largely as they leave out the ions beyond the cell.", "light": "Missed. All 16 energies were too low, by 0.45 eV on average (17%; DD-r²SCAN's missed by 12% and HISS's by 11%) and by up to 1.3 in ZnO, though changes over 0.2 eV within a host all had the right sign. Ten widths in GaN were within 11% on average, but their order was unreliable.", "cross_sections": "Missed badly. 30 of 44 got a value. The 16 that release under three times their relaxation energy were off by a median factor of 10, and by up to 10⁵. The other 14 were off by a median factor of about 6,000, and by up to 10¹⁰ or more, nearly all too low, as were all 7 at attractive centres.", "barriers": "Missed. The cross-sections' own had a value for only 11, which missed by 0.02 eV on average, or as much as their size. Of the 16 classical barriers on the curves, 8 were under 0.1 eV, and the rest were 0.12 to 2.3 eV. So a high barrier or a small cross-section here doesn't show that the real capture is slow."}, "known_error": "A random sample, of 69 levels of 25 defects, was repeated in HSE06 in a cell about twice as large, at one k-point. In gaps over 2 eV the levels moved by 0.3% of the gap on average, the relaxation energies by 1.5% of their mean and the barriers by 5% of theirs. In narrower gaps those were 1.3%, 7% and 27%, the last mostly in a few cases. Cross-sections typically moved under twofold, but at worst by over 10⁵ (in Ge). By the later, fuller set of those repeats, about one in nine distances between the minima, and one in seven Huang–Rhys factors, moved by 10% or more. Searching 26 crossings in all coordinates changed their barriers by about 20% of their mean, and lowered 5 by over 0.1 eV. In a small cell, VASP's HSE06 repeated 172 sums of the two relaxation energies to 0.3% of their mean in the wider gaps, and to 0.5% in the narrower. In one more it ended in another electronic state, and was 55% higher. A barrier that rests on an extended curve is rough. Searching 61 defects again, with three times the random moves, found a lower state at 7 of their 183 stable charges (4%).", "definitions": "Q is the mass-weighted distance along the straight line from the higher charge's minimum (x = 0) to the lower's (x = 1). A charge's relaxation energy is its energy at the other's structure above its own minimum. Its phonon energy is from the cell's curvature along Q about that minimum, and its Huang–Rhys factor counts the phonons in its relaxation. A barrier on the curves is the least classical energy at which the two states meet, with the carrier at its band's edge. Tunnelling or a crossing off the line can make a real activation energy far lower, and a repulsive centre's field adds to it. Marcus's is (released − λ)²/4λ, for the mean relaxation energy λ, where the two are within twofold. A capture is inverted if it releases more than the final charge's relaxation energy. Light's energies are vertical ones, between the level and that band's edge. They're given where they lie in the gap and both charges keep the carrier on the defect, and don't show that it glows. A width is at half height, for a Gaussian. It takes one vibration along the line for all those in the cell, and so is narrower than they would give wherever soft and stiff ones both take part. A cross-section is for direct capture by many phonons alone, into one final structure, and is the coefficient over √(3kT/m), with the density-of-states mass. It leaves out capture through excited or hydrogen-like states, other vibrations, Auger capture and light, so a real one can be far larger. The carrier is taken to be in its band, though many oxides trap holes by themselves. A host's atom between the sites, with an empty site beside it, has sometimes just swung aside by about 1 Å, with its bonds whole. A small v is a vacancy.", "notes_with_values_in_HSE06_unless_they_name_another_method": ["Some of these results are doubtful; see the notes after them."], "band_gap_eV": {"HSE06": 3.21, "DD-r²SCAN": 3.69, "HISS": 4.06, "r²SCAN": 2.36}, "level_above_valence_band_eV": {"HSE06": 0.51, "DD-r²SCAN": 0.67, "HISS": 0.5, "r²SCAN": 0.45}, "distance_between_the_minima_u½Å": {"HSE06": 1.36, "DD-r²SCAN": 1.35, "HISS": 1.36, "r²SCAN": 1.33}, "longest_move_of_an_atom_Å": {"HSE06": 0.13, "DD-r²SCAN": 0.13, "HISS": 0.13, "r²SCAN": 0.13}, "part_of_each_relaxation_energy_from_ions_beyond_the_cell_eV": 0.14, "states": [{"charge": 2, "net_spin_μB": 3, "structure_in_HSE06": "One Mn lies on a 4-fold site of Ga, with 4 N at 1.87 to 1.99 Å. One Li lies between the sites, with 3 N at 1.94 to 1.95 Å and 6 Ga at 2.31 to 2.40 Å. Those two atoms are 3.93 Å apart.", "relaxation_energy_eV": {"HSE06": 0.59, "DD-r²SCAN": 0.57, "HISS": 0.58, "r²SCAN": 0.54}, "phonon_energy_meV": {"HSE06": 48, "DD-r²SCAN": 47, "HISS": 47, "r²SCAN": 46}, "Huang_Rhys_factor": {"HSE06": 11.0, "DD-r²SCAN": 11.0, "HISS": 11.0, "r²SCAN": 10.0}}, {"charge": 1, "net_spin_μB": 4, "structure_in_HSE06": "One Mn lies on a 4-fold site of Ga, with 4 N at 1.92 to 2.06 Å. One Li lies between the sites, with 3 N at 1.91 to 1.94 Å and 6 Ga at 2.31 to 2.40 Å. Those two atoms are 3.97 Å apart.", "relaxation_energy_eV": {"HSE06": 0.71, "DD-r²SCAN": 0.71, "HISS": 0.74, "r²SCAN": 0.64}, "phonon_energy_meV": {"HSE06": 50, "DD-r²SCAN": 50, "HISS": 51, "r²SCAN": 48}, "Huang_Rhys_factor": {"HSE06": 13.0, "DD-r²SCAN": 13.0, "HISS": 13.0, "r²SCAN": 12.0}}], "electron_capture": {"reaction": "Mn_Ga–Li_i(+2) + e⁻ → Mn_Ga–Li_i(+1)", "centre": "attractive", "energy_released_eV": {"HSE06": 2.7, "DD-r²SCAN": 3.02, "HISS": 3.55, "r²SCAN": 1.92}, "barrier_rests_on_an_extended_curve_in": "HSE06, DD-r²SCAN, HISS and r²SCAN", "barrier_on_the_curves_eV": {"HISS": "over 2.5"}, "Marcus's_barrier_eV": {"HSE06": 1.62, "DD-r²SCAN": 2.22, "HISS": "over 2.5", "r²SCAN": 0.74}, "emitted_light_eV": {"HSE06": 1.99, "DD-r²SCAN": 2.31, "HISS": 2.81, "r²SCAN": 1.28}, "its_width_at_0_K_eV": {"HSE06": 0.5, "DD-r²SCAN": 0.5, "HISS": 0.52, "r²SCAN": 0.46}, "absorbed_light_that_frees_the_carrier_eV": {"DD-r²SCAN": 3.59}, "doubts_on_the_cross_section": "In HSE06 the capture releases over three times its relaxation energy, where one vibration gives far too little, and other routes usually take over. The coupling along the line is very weak, as it is where symmetry forbids it, so other vibrations, or a band just past the edge, may carry the capture. An attractive centre often captures much faster through its hydrogen-like states.", "direct_multiphonon_cross_section_at_300_K_cm²": {"HSE06": "under 1e-24", "DD-r²SCAN": "under 1e-24", "HISS": "under 1e-24", "r²SCAN": 2.5e-22}, "in_HSE06": {"coupling_eV_per_u½Å": 0.0008, "coupling_taken_at": "Mn_Ga–Li_i(+1)", "Sommerfeld_factor_at_300_K": 15.0}}, "hole_capture": {"reaction": "Mn_Ga–Li_i(+1) + h⁺ → Mn_Ga–Li_i(+2)", "centre": "repulsive", "energy_released_eV": {"HSE06": 0.51, "DD-r²SCAN": 0.67, "HISS": 0.5, "r²SCAN": 0.45}, "barrier_on_the_curves_eV": {"HSE06": 0.0, "DD-r²SCAN": 0.01, "HISS": 0.0, "r²SCAN": 0.01}, "Marcus's_barrier_eV": {"HSE06": 0.01, "DD-r²SCAN": 0.0, "HISS": 0.01, "r²SCAN": 0.01}, "emitted_light_eV": {"DD-r²SCAN": 0.1}, "absorbed_light_that_frees_the_carrier_eV": {"HSE06": 1.22, "DD-r²SCAN": 1.38, "HISS": 1.25, "r²SCAN": 1.09}, "direct_multiphonon_cross_section_at_300_K_cm²": {"HSE06": 1.3e-16, "DD-r²SCAN": 1.4e-16, "HISS": 1.3e-16, "r²SCAN": 1.2e-16}, "its_range_among_the_hybrids_in_decades": 0.0, "in_HSE06": {"coupling_eV_per_u½Å": 0.063, "coupling_taken_at": "Mn_Ga–Li_i(+2)", "Sommerfeld_factor_at_300_K": 0.0056, "coefficient_at_300_K_cm³_per_s": 1.3e-09, "cross_section_cm²": {"150 K": 3.2e-17, "450 K": 2.3e-16}, "its_activation_energy_near_300_K_eV": 0.04}}, "agreement_between_methods": {"the_level_lies": {"in the gap's lower half": "HSE06, DD-r²SCAN, HISS and r²SCAN"}, "the_lower_barrier_on_the_curves_is": {"the hole's": "HSE06, DD-r²SCAN, HISS and r²SCAN"}, "the_electron's_capture_is": {"inverted": "HSE06, DD-r²SCAN, HISS and r²SCAN"}, "the_hole's_capture_is": {"not inverted": "HSE06, HISS and r²SCAN", "inverted": "DD-r²SCAN"}, "range_of_λ_among_the_hybrids_as_percent_of_its_mean": 4}, "atoms_in_HSE06": {"orbital_that_takes_the_carrier": "By Löwdin's projections at x = 0.5 and one k-point, which can make like atoms differ, it has 37% on Mn1 (mostly d), 20% on N2 (mostly p) and 20% on N1 (mostly p), and 3% on the half of the atoms that is furthest from the defect.", "columns": "atom | place at x = 0, in Å from the defect's middle | move to x = 1, in Å | moments at x = 0 and 1, in μB | Bader charges likewise", "nearest_atoms": ["Mn1 | -1.60 0.93 0.68 | -0.02 0.01 0.01 | 2.99 3.68 | 1.66 1.57", "Li1 | 1.60 -0.93 -0.68 | 0.01 0.00 0.00 | 0.01 0.01 | 0.85 0.85", "N1 | -3.15 0.07 0.11 | -0.08 -0.10 -0.01 | -0.06 0.04 | -1.53 -1.67", "N2 | -1.65 2.70 0.11 | 0.06 0.12 -0.02 | -0.05 0.05 | -1.53 -1.68", "N3 | -1.62 0.94 2.56 | -0.02 0.00 0.06 | -0.06 -0.05 | -1.52 -1.58", "N4 | 3.14 -0.01 0.04 | 0.01 0.00 0.00 | 0.00 0.00 | -1.73 -1.74", "N5 | 1.58 -2.72 0.04 | 0.00 0.00 0.00 | 0.00 0.00 | -1.73 -1.74", "N6 | 0.03 -0.02 0.04 | 0.04 -0.01 -0.02 | 0.08 0.08 | -1.73 -1.76", "Ga1 | 1.58 -2.85 -1.97 | -0.01 0.00 0.00 | 0.00 0.00 | 1.65 1.65", "Ga2 | 3.25 0.06 -1.97 | 0.00 0.00 0.00 | 0.00 0.00 | 1.65 1.65", "Ga3 | -0.08 0.05 -1.98 | 0.00 0.00 0.02 | 0.01 0.01 | 1.65 1.65", "Ga4 | 3.23 -1.87 0.76 | 0.00 0.00 0.00 | 0.00 0.00 | 1.66 1.66", "Ga5 | -0.07 -1.89 0.76 | -0.01 0.02 -0.01 | 0.01 0.01 | 1.66 1.66", "Ga6 | 1.59 1.00 0.76 | -0.02 0.00 -0.01 | 0.01 0.01 | 1.66 1.66", "Ga7 | -1.63 2.77 -1.91 | 0.01 0.02 0.04 | 0.01 0.01 | 1.69 1.69", "Ga8 | -0.01 3.69 0.73 | -0.01 0.03 -0.01 | 0.01 0.02 | 1.69 1.69"]}, "curves_in_HSE06": {"columns": "x | Q in u½Å | the cell's energy in eV above its own minimum, of Mn_Ga–Li_i(+2) | of Mn_Ga–Li_i(+1). Brackets mark a point that the curve leaves out, as one charge's electrons are changing their state there or before it, and a dash one that wasn't obtained.", "points": ["-2.08 | -2.82 | 2.616 | –", "-1.56 | -2.12 | 1.416 | –", "-1.06 | -1.43 | 0.618 | –", "-0.54 | -0.73 | 0.154 | (1.259)", "0.00 | 0.00 | 0.000 | 0.569", "0.25 | 0.34 | 0.030 | 0.317", "0.50 | 0.68 | 0.118 | 0.140", "0.75 | 1.02 | 0.257 | 0.035", "1.50 | 2.04 | 0.930 | 0.135", "2.06 | 2.80 | (1.540) | 0.591", "2.65 | 3.60 | – | 1.390", "3.28 | 4.45 | – | 2.585"]}, "host_crystal": {"primitive_cell_Å": ["3.1839 0.0000 0.0000", "-1.5920 2.7574 0.0000", "0.0000 0.0000 5.1846"], "supercell_matrix": [[3, -1, 1], [-2, -3, 2], [1, -2, -2]], "nearest_image_Å": 12.6, "means_over_directions_in_r²SCAN": {"optical_permittivity": 5.43, "static_permittivity": 9.95, "mean_longitudinal_optical_phonon_meV": 91}, "masses_of_one_band_and_valley_in_HSE06": {"electron": {"density_of_states": 0.2, "harmonic_mean": 0.2}, "hole": {"density_of_states": 1.4, "harmonic_mean": 0.51}}}, "notes_on_the_results": {"notes_with_values_in_HSE06_unless_they_name_another_method": ["This Mn_Ga–Li_i(+1) lies 0.03 eV above the lowest that was found at that charge. The level between the two charges' lowest states is at 0.48 eV from the valence band's edge.", "In the search for starts this pair at +2 lay above its separated parts at every Fermi level, so there it isn't bound, and would last only while they can't move.", "When the lowest Mn_Ga–Li_i(+1) was given a hole, it relaxed to a state 0.11 eV above the lowest Mn_Ga–Li_i(+2)."]}, "run_times": ["HSE06 relaxation and search for lower electronic states in our DFT code, 4 runs (157 atoms): 35 to 65 s each on one H100.", "HSE06 in our DFT code: both charges' relaxations, the points of both curves, and the searches for lower electronic states (157 atoms): 254 s on one H100.", "HSE06 relaxation of the perfect supercell, and band edges in the primitive cell, in our DFT code (156 atoms): 19 s on one H200.", "HSE06 electron–phonon couplings with the band edges in our DFT code (157 atoms): 170 s on one H100.", "DD-r²SCAN in our DFT code: both charges' relaxations, the points of both curves, and the searches for lower electronic states (157 atoms): 327 s on one H100.", "DD-r²SCAN relaxation of the perfect supercell, and band edges in the primitive cell, in our DFT code (156 atoms): 17 s on one H200.", "HISS in our DFT code: both charges' relaxations, the points of both curves, and the searches for lower electronic states (157 atoms): 410 s on one H100.", "HISS relaxation of the perfect supercell, and band edges in the primitive cell, in our DFT code (156 atoms): 28 s on one H200.", "r²SCAN in our DFT code: both charges' relaxations, the points of both curves, and the searches for lower electronic states (157 atoms): 1,364 s on 32 vCPUs (AMD EPYC 9755).", "r²SCAN relaxation of the perfect supercell, and band edges in the primitive cell, in our DFT code (156 atoms): 12 s on one H200."]}